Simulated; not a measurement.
{"material": "amorphous Ge₀.₆Ga₀.₄O₁.₈ on 4H-SiC", "family": "amorphous insulators on GaN and silicon carbide", "design": {"channel": "4H-SiC", "host": "Ge", "guest": "Ga", "share": 0.4, "nitrogen": 0}, "what": "one periodic stack of amorphous Ge₀.₆Ga₀.₄O₁.₈ and 4H-SiC(0001), with two interfaces", "formula": "Ga16C120Ge24H24O84Si120", "method": "Quenched from the melt with the learned potential PET-MAD, and partly relaxed in r²SCAN with the channel's inner planes held. The barriers use this stack's line-up, HSE06 edges for the channel, and dielectric-dependent PBE0 edges for the vibrating glass. The channel is two mirrored halves, whose backs are capped with hydrogen and face each other across a gap.", "check_against_measurements": {"summary": "Barriers for holes were compared with 18 photoemission values from three groups, mostly of simple oxides on GaN. A change of insulator within one group's values was 0.63 eV off, against 1.03 eV for predicting no change, but among the metal oxides alone it was hardly better than predicting no change. Barriers for electrons failed the same check (1.6 eV off, no better than no change), and oxynitrides, the interface's own dipole and the other properties are unchecked.", "properties": {"barrier for holes": {"bar": "missed, with an error in a change of 0.63 eV, where 0.5 was allowed and predicting no change gives 1.03", "least_change_taken_as_resolved": "0.65 eV"}}, "failed": {"barrier for electrons": "an error in a change of 1.63 eV, against a bar of 0.50 and 1.60 for predicting no change"}}, "known_limit": "Against 12 measured cases on GaN and SiC, ten of this method's conduction edges were within about 0.8 eV, as often high as low. MgO's was about 3 eV too low, and that of an oxide of Al and Ti 1.5 eV too high. So a change in the barrier for electrons between insulators was no better than predicting none.", "caveats": ["By our own rule, a cell is partly crystallised if its cations' strongest Bragg peak is over half a perfect crystal's. Glassy ones have 0.15 to 0.4 of it, and some lie between.", "The hybrid's gaps of these glasses can miss those of real films by about 2 eV either way. Silica's is 9.9 eV against a measured 8.9 (Afanas'ev and Stesmans, 2000), and MgO's barriers on GaN are 2.3 eV for holes and 0.1 for electrons, against a measured 1.2 and 2.8 (Supardan and colleagues, 2019)."], "quench_ps": 14.4, "partly_crystallised": false, "strongest_bragg_peak_of_the_cations": 0.249, "barriers_ev": {"electrons": -0.452, "holes": 3.205}, "r2scan_gap_at_one_k_point_ev": 1.951, "largest_force_left_ev_angstrom": 0.105, "structure_from_learned_potential": {"lattice_angstrom": [[9.228, 5.328, 0.0], [-9.228, 5.328, 0.0], [0.0, 0.0, 47.337]], "sites_fractional": [["Si", 0.0, 0.5006, 0.5787], ["Si", 0.1648, 0.8336, 0.5784], ["Si", 0.0028, 0.0, 0.578], ["Si", 0.1604, 0.3291, 0.5797], ["Si", 0.3339, 0.6699, 0.5803], ["Si", 0.3296, 0.1721, 0.5793], ["Si", 0.5058, 0.5075, 0.5805], ["Si", 0.6709, 0.8359, 0.5784], ["Si", 0.5039, 0.0135, 0.5815], ["Si", 0.6687, 0.3408, 0.5773], ["Si", 0.8335, 0.6687, 0.5769], ["Si", 0.8319, 0.1695, 0.5785], ["C", 0.1677, 0.6676, 0.5659], ["C", 0.3331, 0.0039, 0.5669], ["C", 0.1645, 0.1682, 0.5648], ["C", 0.3328, 0.5004, 0.5679], ["C", 0.5014, 0.8397, 0.5678], ["C", 0.4991, 0.3375, 0.566], ["C", 0.6675, 0.6688, 0.5645], ["C", 0.8362, 0.0036, 0.5658], ["C", 0.6673, 0.1718, 0.5651], ["C", 0.8366, 0.5043, 0.5646], ["C", 0.9997, 0.8341, 0.5645], ["C", 1.0, 0.3355, 0.5654], ["Si", 0.167, 0.6666, 0.526], ["Si", 0.3337, 0.0009, 0.5265], ["Si", 0.1662, 0.167, 0.5255], ["Si", 0.3332, 0.4998, 0.5268], ["Si", 0.4999, 0.8348, 0.5268], ["Si", 0.4994, 0.3341, 0.5261], ["Si", 0.6664, 0.6666, 0.5254], ["Si", 0.834, 0.0007, 0.5259], ["Si", 0.6663, 0.167, 0.5257], ["Si", 0.8341, 0.5006, 0.5252], ["Si", 0.9999, 0.8335, 0.5252], ["Si", 0.0002, 0.3337, 0.5258], ["C", 0.1667, 0.5, 0.5125], ["C", 0.3333, 0.8333, 0.5125], ["C", 0.1667, 1.0, 0.5125], ["C", 0.3333, 0.3333, 0.5125], ["C", 0.5, 0.6667, 0.5125], ["C", 0.5, 0.1667, 0.5125], ["C", 0.6667, 0.5, 0.5125], ["C", 0.8333, 0.8333, 0.5125], ["C", 0.6667, 1.0, 0.5125], ["C", 0.8333, 0.3333, 0.5125], ["C", 0.0, 0.6667, 0.5125], ["C", 0.0, 0.1667, 0.5125], ["Si", 0.1667, 0.5, 0.4725], ["Si", 0.3333, 0.8333, 0.4725], ["Si", 0.1667, 1.0, 0.4725], ["Si", 0.3333, 0.3333, 0.4725], ["Si", 0.5, 0.6667, 0.4725], ["Si", 0.5, 0.1667, 0.4725], ["Si", 0.6667, 0.5, 0.4725], ["Si", 0.8333, 0.8333, 0.4725], ["Si", 0.6667, 1.0, 0.4725], ["Si", 0.8333, 0.3333, 0.4725], ["Si", 0.0, 0.6667, 0.4725], ["Si", 0.0, 0.1667, 0.4725], ["C", 0.1667, 0.6667, 0.4592], ["C", 0.3333, 0.0, 0.4592], ["C", 0.1667, 0.1667, 0.4592], ["C", 0.3333, 0.5, 0.4592], ["C", 0.5, 0.8333, 0.4592], ["C", 0.5, 0.3333, 0.4592], ["C", 0.6667, 0.6667, 0.4592], ["C", 0.8333, 0.0, 0.4592], ["C", 0.6667, 0.1667, 0.4592], ["C", 0.8333, 0.5, 0.4592], ["C", 0.0, 0.8333, 0.4592], ["C", 0.0, 0.3333, 0.4592], ["Si", 0.1667, 0.6667, 0.4193], ["Si", 0.3333, 0.0, 0.4193], ["Si", 0.1667, 0.1667, 0.4193], ["Si", 0.3333, 0.5, 0.4193], ["Si", 0.5, 0.8333, 0.4193], ["Si", 0.5, 0.3333, 0.4193], ["Si", 0.6667, 0.6667, 0.4193], ["Si", 0.8333, 0.0, 0.4193], ["Si", 0.6667, 0.1667, 0.4193], ["Si", 0.8333, 0.5, 0.4193], ["Si", 0.0, 0.8333, 0.4193], ["Si", 0.0, 0.3333, 0.4193], ["C", 1.0, 0.5, 0.4062], ["C", 0.1667, 0.8333, 0.4062], ["C", 0.0, 0.0, 0.4062], ["C", 0.1667, 0.3333, 0.4062], ["C", 0.3333, 0.6667, 0.4062], ["C", 0.3333, 0.1667, 0.4062], ["C", 0.5, 0.5, 0.4062], ["C", 0.6667, 0.8333, 0.4062], ["C", 0.5, 1.0, 0.4062], ["C", 0.6667, 0.3333, 0.4062], ["C", 0.8333, 0.6667, 0.4062], ["C", 0.8333, 0.1667, 0.4062], ["Si", 1.0, 0.5, 0.3662], ["Si", 0.1667, 0.8333, 0.3662], ["Si", 0.0, 0.0, 0.3662], ["Si", 0.1667, 0.3333, 0.3662], ["Si", 0.3333, 0.6667, 0.3662], ["Si", 0.3333, 0.1667, 0.3662], ["Si", 0.5, 0.5, 0.3662], ["Si", 0.6667, 0.8333, 0.3662], ["Si", 0.5, 1.0, 0.3662], ["Si", 0.6667, 0.3333, 0.3662], ["Si", 0.8333, 0.6667, 0.3662], ["Si", 0.8333, 0.1667, 0.3662], ["C", 0.1667, 0.6667, 0.3528], ["C", 0.3333, 0.0, 0.3528], ["C", 0.1667, 0.1667, 0.3528], ["C", 0.3333, 0.5, 0.3528], ["C", 0.5, 0.8333, 0.3528], ["C", 0.5, 0.3333, 0.3528], ["C", 0.6667, 0.6667, 0.3528], ["C", 0.8333, 0.0, 0.3528], ["C", 0.6667, 0.1667, 0.3528], ["C", 0.8333, 0.5, 0.3528], ["C", 0.0, 0.8333, 0.3528], ["C", 0.0, 0.3333, 0.3528], ["H", 0.1667, 0.6667, 0.3302], ["H", 0.3333, 0.0, 0.3302], ["H", 0.1667, 0.1667, 0.3302], ["H", 0.3333, 0.5, 0.3302], ["H", 0.5, 0.8333, 0.3302], ["H", 0.5, 0.3333, 0.3302], ["H", 0.6667, 0.6667, 0.3302], ["H", 0.8333, 0.0, 0.3302], ["H", 0.6667, 0.1667, 0.3302], ["H", 0.8333, 0.5, 0.3302], ["H", 0.0, 0.8333, 0.3302], ["H", 0.0, 0.3333, 0.3302], ["Si", 0.0005, 0.5021, 0.0011], ["Si", 0.1677, 0.8343, 0.0003], ["Si", 0.0022, 0.9999, 0.0007], ["Si", 0.1722, 0.342, 0.0], ["Si", 0.3338, 0.6653, 0.9995], ["Si", 0.3314, 0.1698, 0.9999], ["Si", 0.506, 0.5065, 0.9994], ["Si", 0.6706, 0.8365, 0.9999], ["Si", 0.5032, 0.0034, 0.9991], ["Si", 0.6658, 0.3307, 0.9988], ["Si", 0.8339, 0.6681, 0.0006], ["Si", 0.8409, 0.17, 0.9989], ["C", 0.1693, 0.6685, 0.0134], ["C", 0.3344, 0.0026, 0.0124], ["C", 0.1669, 0.1708, 0.0132], ["C", 0.3378, 0.5038, 0.0138], ["C", 0.4998, 0.8345, 0.0122], ["C", 0.5008, 0.3347, 0.0122], ["C", 0.6706, 0.6704, 0.0139], ["C", 0.8366, 0.0023, 0.0131], ["C", 0.6704, 0.1676, 0.0126], ["C", 0.8313, 0.4988, 0.013], ["C", 0.0017, 0.8335, 0.014], ["C", 0.0036, 0.3375, 0.0133], ["Si", 0.1675, 0.667, 0.0532], ["Si", 0.3335, 0.0004, 0.0528], ["Si", 0.1667, 0.1677, 0.0531], ["Si", 0.3342, 0.5008, 0.0532], ["Si", 0.4996, 0.8334, 0.0526], ["Si", 0.5002, 0.3337, 0.0526], ["Si", 0.6674, 0.6673, 0.0532], ["Si", 0.8337, 0.0003, 0.0529], ["Si", 0.6674, 0.1668, 0.0527], ["Si", 0.8324, 0.4993, 0.053], ["Si", 0.0001, 0.8332, 0.0534], ["Si", 0.0005, 0.3339, 0.0531], ["C", 0.1667, 0.5, 0.0664], ["C", 0.3333, 0.8333, 0.0664], ["C", 0.1667, 1.0, 0.0664], ["C", 0.3333, 0.3333, 0.0664], ["C", 0.5, 0.6667, 0.0664], ["C", 0.5, 0.1667, 0.0664], ["C", 0.6667, 0.5, 0.0664], ["C", 0.8333, 0.8333, 0.0664], ["C", 0.6667, 1.0, 0.0664], ["C", 0.8333, 0.3333, 0.0664], ["C", 0.0, 0.6667, 0.0664], ["C", 0.0, 0.1667, 0.0664], ["Si", 0.1667, 0.5, 0.1064], ["Si", 0.3333, 0.8333, 0.1064], ["Si", 0.1667, 1.0, 0.1064], ["Si", 0.3333, 0.3333, 0.1064], ["Si", 0.5, 0.6667, 0.1064], ["Si", 0.5, 0.1667, 0.1064], ["Si", 0.6667, 0.5, 0.1064], ["Si", 0.8333, 0.8333, 0.1064], ["Si", 0.6667, 1.0, 0.1064], ["Si", 0.8333, 0.3333, 0.1064], ["Si", 0.0, 0.6667, 0.1064], ["Si", 0.0, 0.1667, 0.1064], ["C", 0.1667, 0.6667, 0.1197], ["C", 0.3333, 0.0, 0.1197], ["C", 0.1667, 0.1667, 0.1197], ["C", 0.3333, 0.5, 0.1197], ["C", 0.5, 0.8333, 0.1197], ["C", 0.5, 0.3333, 0.1197], ["C", 0.6667, 0.6667, 0.1197], ["C", 0.8333, 0.0, 0.1197], ["C", 0.6667, 0.1667, 0.1197], ["C", 0.8333, 0.5, 0.1197], ["C", 0.0, 0.8333, 0.1197], ["C", 0.0, 0.3333, 0.1197], ["Si", 0.1667, 0.6667, 0.1596], ["Si", 0.3333, 0.0, 0.1596], ["Si", 0.1667, 0.1667, 0.1596], ["Si", 0.3333, 0.5, 0.1596], ["Si", 0.5, 0.8333, 0.1596], ["Si", 0.5, 0.3333, 0.1596], ["Si", 0.6667, 0.6667, 0.1596], ["Si", 0.8333, 0.0, 0.1596], ["Si", 0.6667, 0.1667, 0.1596], ["Si", 0.8333, 0.5, 0.1596], ["Si", 0.0, 0.8333, 0.1596], ["Si", 0.0, 0.3333, 0.1596], ["C", 1.0, 0.5, 0.1728], ["C", 0.1667, 0.8333, 0.1728], ["C", 0.0, 0.0, 0.1728], ["C", 0.1667, 0.3333, 0.1728], ["C", 0.3333, 0.6667, 0.1728], ["C", 0.3333, 0.1667, 0.1728], ["C", 0.5, 0.5, 0.1728], ["C", 0.6667, 0.8333, 0.1728], ["C", 0.5, 1.0, 0.1728], ["C", 0.6667, 0.3333, 0.1728], ["C", 0.8333, 0.6667, 0.1728], ["C", 0.8333, 0.1667, 0.1728], ["Si", 1.0, 0.5, 0.2128], ["Si", 0.1667, 0.8333, 0.2128], ["Si", 0.0, 0.0, 0.2128], ["Si", 0.1667, 0.3333, 0.2128], ["Si", 0.3333, 0.6667, 0.2128], ["Si", 0.3333, 0.1667, 0.2128], ["Si", 0.5, 0.5, 0.2128], ["Si", 0.6667, 0.8333, 0.2128], ["Si", 0.5, 1.0, 0.2128], ["Si", 0.6667, 0.3333, 0.2128], ["Si", 0.8333, 0.6667, 0.2128], ["Si", 0.8333, 0.1667, 0.2128], ["C", 0.1667, 0.6667, 0.2261], ["C", 0.3333, 0.0, 0.2261], ["C", 0.1667, 0.1667, 0.2261], ["C", 0.3333, 0.5, 0.2261], ["C", 0.5, 0.8333, 0.2261], ["C", 0.5, 0.3333, 0.2261], ["C", 0.6667, 0.6667, 0.2261], ["C", 0.8333, 0.0, 0.2261], ["C", 0.6667, 0.1667, 0.2261], ["C", 0.8333, 0.5, 0.2261], ["C", 0.0, 0.8333, 0.2261], ["C", 0.0, 0.3333, 0.2261], ["H", 0.1667, 0.6667, 0.2487], ["H", 0.3333, 0.0, 0.2487], ["H", 0.1667, 0.1667, 0.2487], ["H", 0.3333, 0.5, 0.2487], ["H", 0.5, 0.8333, 0.2487], ["H", 0.5, 0.3333, 0.2487], ["H", 0.6667, 0.6667, 0.2487], ["H", 0.8333, 0.0, 0.2487], ["H", 0.6667, 0.1667, 0.2487], ["H", 0.8333, 0.5, 0.2487], ["H", 0.0, 0.8333, 0.2487], ["H", 0.0, 0.3333, 0.2487], ["O", 0.4421, 0.4698, 0.6995], ["O", 0.9875, 0.4859, 0.6137], ["Ge", 0.6043, 0.7493, 0.8302], ["O", 0.5795, 0.8167, 0.9119], ["O", 0.0141, 0.587, 0.7659], ["Ge", 0.1747, 0.1703, 0.6368], ["Ge", 0.9745, 0.2862, 0.702], ["O", 0.7292, 0.3538, 0.7703], ["O", 0.938, 0.6431, 0.7152], ["O", 0.5988, 0.0993, 0.7456], ["Ge", 0.9975, 0.6675, 0.9515], ["O", 0.1556, 0.3639, 0.7162], ["O", 0.9879, 0.6566, 0.9153], ["O", 0.204, 0.8409, 0.8755], ["Ge", 0.0338, 0.8462, 0.6357], ["Ge", 0.2248, 0.4944, 0.9387], ["Ga", 0.6594, 0.2352, 0.7137], ["Ga", 0.8647, 0.6986, 0.6868], ["O", 0.8579, 0.1774, 0.9653], ["O", 0.3161, 0.1902, 0.613], ["O", 0.125, 0.2966, 0.6142], ["O", 0.3337, 0.6528, 0.9638], ["O", 0.0992, 0.0662, 0.8196], ["O", 0.3194, 0.1686, 0.9649], ["O", 0.0426, 0.3661, 0.6699], ["O", 0.2781, 0.5782, 0.8062], ["Ga", 0.9196, 0.2266, 0.929], ["O", 0.9951, 0.3083, 0.7685], ["Ge", 0.1179, 0.6619, 0.8919], ["O", 0.7971, 0.3378, 0.6551], ["O", 0.0235, 0.1237, 0.6595], ["O", 0.2874, 0.8504, 0.8176], ["Ge", 0.6623, 0.6899, 0.6354], ["O", 0.6328, 0.3859, 0.7103], ["Ge", 0.2751, 0.4312, 0.6844], ["O", 0.4839, 0.2429, 0.659], ["O", 0.1631, 0.0142, 0.9117], ["O", 0.5144, 0.048, 0.6154], ["O", 0.3212, 0.6648, 0.6149], ["O", 0.7842, 0.8824, 0.8284], ["O", 0.1079, 0.1026, 0.7484], ["Ga", 0.6214, 0.2103, 0.6375], ["O", 0.0057, 0.519, 0.9664], ["Ge", 0.566, 0.1868, 0.7759], ["Ga", 0.4292, 0.6725, 0.8914], ["Ga", 0.4623, 0.0122, 0.8373], ["O", 0.3936, 0.8709, 0.6634], ["O", 0.2717, 0.5885, 0.6761], ["O", 0.9813, 0.6837, 0.6572], ["O", 0.3948, 0.1639, 0.7677], ["O", 0.3276, 0.4048, 0.7678], ["Ge", 0.8747, 0.986, 0.6768], ["O", 0.7133, 0.1658, 0.9199], ["O", 0.3192, 0.1093, 0.709], ["Ge", 0.5775, 0.1649, 0.9417], ["Ge", 0.9069, 0.4019, 0.7595], ["O", 0.1715, 0.2208, 0.8709], ["O", 0.8656, 0.3413, 0.7214], ["O", 0.0137, 0.9927, 0.9663], ["O", 0.8683, 0.0921, 0.8951], ["Ga", 0.1489, 0.2959, 0.7544], ["O", 0.2695, 0.6729, 0.9079], ["O", 0.8776, 0.8686, 0.7045], ["O", 0.7365, 0.0071, 0.663], ["O", 0.8359, 0.6679, 0.6123], ["Ga", 0.5338, 0.6855, 0.9461], ["Ge", 0.2462, 0.186, 0.8412], ["Ga", 0.8978, 0.9454, 0.7425], ["Ge", 0.2534, 0.0601, 0.743], ["O", 0.5731, 0.1347, 0.8096], ["O", 0.1847, 0.8744, 0.7475], ["O", 0.0287, 0.9935, 0.6127], ["O", 0.5605, 0.0979, 0.6873], ["O", 0.8934, 0.1036, 0.7096], ["O", 0.1831, 0.3574, 0.9655], ["O", 0.687, 0.5573, 0.6632], ["Ge", 0.5943, 0.9225, 0.7478], ["O", 0.0613, 0.5785, 0.8591], ["O", 0.5037, 0.0125, 0.9644], ["O", 0.8461, 0.6678, 0.9657], ["O", 0.8522, 0.8259, 0.6536], ["O", 0.9731, 0.761, 0.824], ["O", 0.3519, 0.107, 0.8533], ["Ge", 0.3753, 0.4816, 0.8007], ["O", 0.6794, 0.3651, 0.6115], ["O", 0.0604, 0.417, 0.9199], ["O", 0.514, 0.9922, 0.8734], ["O", 0.9689, 0.9191, 0.8718], ["Ga", 0.3588, 0.0487, 0.6753], ["O", 0.5307, 0.535, 0.6147], ["Ge", 0.3747, 0.708, 0.6496], ["O", 0.1545, 0.8223, 0.9652], ["Ga", 0.8462, 0.514, 0.6355], ["O", 0.2916, 0.3233, 0.6586], ["O", 0.5412, 0.716, 0.658], ["O", 0.8223, 0.1721, 0.6126], ["Ga", 0.6619, 0.0032, 0.8969], ["O", 0.5572, 0.6231, 0.8025], ["O", 0.3572, 0.3512, 0.8253], ["Ga", 0.3301, 0.0249, 0.8909], ["Ge", 0.5369, 0.3979, 0.6818], ["O", 0.3904, 0.5339, 0.9203], ["O", 0.4271, 0.8214, 0.7656], ["O", 0.658, 0.3187, 0.9638], ["Ga", 0.9554, 0.3115, 0.6353], ["O", 0.1472, 0.8171, 0.6124], ["O", 0.6711, 0.8373, 0.9659], ["O", 0.4523, 0.1502, 0.917], ["O", 0.757, 0.9596, 0.7622], ["Ga", 0.5713, 0.9308, 0.6827], ["Ge", 0.9552, 0.9055, 0.8348], ["Ge", 0.0019, 0.7275, 0.7476], ["O", 0.6897, 0.8325, 0.612], ["Ga", 0.1182, 0.7474, 0.8395], ["O", 0.1809, 0.9991, 0.6555], ["Ge", 0.1625, 0.0957, 0.9443], ["Ge", 0.035, 0.0803, 0.8914], ["O", 0.519, 0.5267, 0.9658], ["Ge", 0.3712, 0.7639, 0.7997], ["O", 0.5051, 0.6502, 0.8592], ["O", 0.0813, 0.1805, 0.9249], ["O", 0.5639, 0.8425, 0.7154], ["O", 0.9023, 0.7988, 0.7618], ["O", 0.528, 0.8595, 0.8211]]}, "structure_after_r2scan": {"lattice_angstrom": [[9.228, 5.328, 0.0], [-9.228, 5.328, 0.0], [0.0, 0.0, 47.337]], "sites_fractional": [["Si", 0.9986, 0.497, 0.5783], ["Si", 0.1629, 0.8293, 0.5782], ["Si", 0.0002, 0.9962, 0.578], ["Si", 0.1576, 0.3244, 0.58], ["Si", 0.331, 0.6655, 0.5798], ["Si", 0.3274, 0.1676, 0.5793], ["Si", 0.5034, 0.5039, 0.5804], ["Si", 0.6685, 0.8324, 0.5786], ["Si", 0.5013, 0.0086, 0.5815], ["Si", 0.666, 0.3367, 0.5774], ["Si", 0.8323, 0.6657, 0.5768], ["Si", 0.8288, 0.165, 0.5786], ["C", 0.166, 0.6642, 0.5657], ["C", 0.3311, 0.0001, 0.567], ["C", 0.1626, 0.1646, 0.565], ["C", 0.3305, 0.4965, 0.568], ["C", 0.4994, 0.8359, 0.5679], ["C", 0.4971, 0.3341, 0.5663], ["C", 0.666, 0.6659, 0.5647], ["C", 0.8338, 0.0, 0.566], ["C", 0.6648, 0.1682, 0.5653], ["C", 0.8344, 0.5007, 0.5648], ["C", 0.9982, 0.8312, 0.5645], ["C", 0.9978, 0.3316, 0.5655], ["Si", 0.1666, 0.666, 0.5258], ["Si", 0.3334, 0.0002, 0.5265], ["Si", 0.1658, 0.1664, 0.5256], ["Si", 0.3326, 0.4988, 0.5267], ["Si", 0.4996, 0.8342, 0.5267], ["Si", 0.4991, 0.3335, 0.5261], ["Si", 0.6663, 0.6661, 0.5254], ["Si", 0.8337, 0.0001, 0.5259], ["Si", 0.6659, 0.1665, 0.5258], ["Si", 0.8337, 0.5, 0.5252], ["Si", 0.9996, 0.8331, 0.5252], ["Si", 0.9999, 0.333, 0.5257], ["C", 0.1667, 0.5, 0.5125], ["C", 0.3333, 0.8333, 0.5125], ["C", 0.1667, 1.0, 0.5125], ["C", 0.3333, 0.3333, 0.5125], ["C", 0.5, 0.6667, 0.5125], ["C", 0.5, 0.1667, 0.5125], ["C", 0.6667, 0.5, 0.5125], ["C", 0.8333, 0.8333, 0.5125], ["C", 0.6667, 1.0, 0.5125], ["C", 0.8333, 0.3333, 0.5125], ["C", 0.0, 0.6667, 0.5125], ["C", 0.0, 0.1667, 0.5125], ["Si", 0.1667, 0.5, 0.4725], ["Si", 0.3333, 0.8333, 0.4725], ["Si", 0.1667, 1.0, 0.4725], ["Si", 0.3333, 0.3333, 0.4725], ["Si", 0.5, 0.6667, 0.4725], ["Si", 0.5, 0.1667, 0.4725], ["Si", 0.6667, 0.5, 0.4725], ["Si", 0.8333, 0.8333, 0.4725], ["Si", 0.6667, 1.0, 0.4725], ["Si", 0.8333, 0.3333, 0.4725], ["Si", 0.0, 0.6667, 0.4725], ["Si", 0.0, 0.1667, 0.4725], ["C", 0.1667, 0.6667, 0.4592], ["C", 0.3333, 0.0, 0.4592], ["C", 0.1667, 0.1667, 0.4592], ["C", 0.3333, 0.5, 0.4592], ["C", 0.5, 0.8333, 0.4592], ["C", 0.5, 0.3333, 0.4592], ["C", 0.6667, 0.6667, 0.4592], ["C", 0.8333, 0.0, 0.4592], ["C", 0.6667, 0.1667, 0.4592], ["C", 0.8333, 0.5, 0.4592], ["C", 0.0, 0.8333, 0.4592], ["C", 0.0, 0.3333, 0.4592], ["Si", 0.1667, 0.6667, 0.4193], ["Si", 0.3333, 0.0, 0.4193], ["Si", 0.1667, 0.1667, 0.4193], ["Si", 0.3333, 0.5, 0.4193], ["Si", 0.5, 0.8333, 0.4193], ["Si", 0.5, 0.3333, 0.4193], ["Si", 0.6667, 0.6667, 0.4193], ["Si", 0.8333, 0.0, 0.4193], ["Si", 0.6667, 0.1667, 0.4193], ["Si", 0.8333, 0.5, 0.4193], ["Si", 0.0, 0.8333, 0.4193], ["Si", 0.0, 0.3333, 0.4193], ["C", 1.0, 0.5, 0.4062], ["C", 0.1667, 0.8333, 0.4062], ["C", 0.0, 0.0, 0.4062], ["C", 0.1667, 0.3333, 0.4062], ["C", 0.3333, 0.6667, 0.4062], ["C", 0.3333, 0.1667, 0.4062], ["C", 0.5, 0.5, 0.4062], ["C", 0.6667, 0.8333, 0.4062], ["C", 0.5, 1.0, 0.4062], ["C", 0.6667, 0.3333, 0.4062], ["C", 0.8333, 0.6667, 0.4062], ["C", 0.8333, 0.1667, 0.4062], ["Si", 1.0, 0.5, 0.3662], ["Si", 0.1667, 0.8333, 0.3662], ["Si", 0.0, 0.0, 0.3662], ["Si", 0.1667, 0.3333, 0.3662], ["Si", 0.3333, 0.6667, 0.3662], ["Si", 0.3333, 0.1667, 0.3662], ["Si", 0.5, 0.5, 0.3662], ["Si", 0.6667, 0.8333, 0.3662], ["Si", 0.5, 1.0, 0.3662], ["Si", 0.6667, 0.3333, 0.3662], ["Si", 0.8333, 0.6667, 0.3662], ["Si", 0.8333, 0.1667, 0.3662], ["C", 0.1667, 0.6667, 0.3528], ["C", 0.3333, 0.0, 0.3528], ["C", 0.1667, 0.1667, 0.3528], ["C", 0.3333, 0.5, 0.3528], ["C", 0.5, 0.8333, 0.3528], ["C", 0.5, 0.3333, 0.3528], ["C", 0.6667, 0.6667, 0.3528], ["C", 0.8333, 0.0, 0.3528], ["C", 0.6667, 0.1667, 0.3528], ["C", 0.8333, 0.5, 0.3528], ["C", 0.0, 0.8333, 0.3528], ["C", 0.0, 0.3333, 0.3528], ["H", 0.1667, 0.6667, 0.3302], ["H", 0.3333, 0.0, 0.3302], ["H", 0.1667, 0.1667, 0.3302], ["H", 0.3333, 0.5, 0.3302], ["H", 0.5, 0.8333, 0.3302], ["H", 0.5, 0.3333, 0.3302], ["H", 0.6667, 0.6667, 0.3302], ["H", 0.8333, 0.0, 0.3302], ["H", 0.6667, 0.1667, 0.3302], ["H", 0.8333, 0.5, 0.3302], ["H", 0.0, 0.8333, 0.3302], ["H", 0.0, 0.3333, 0.3302], ["Si", 0.9999, 0.5, 0.0014], ["Si", 0.1665, 0.8323, 0.0002], ["Si", 0.0008, 0.9986, 0.0009], ["Si", 0.1712, 0.3405, 0.0001], ["Si", 0.3345, 0.6639, 0.9999], ["Si", 0.3307, 0.1682, 0.9999], ["Si", 0.5057, 0.5041, 0.9999], ["Si", 0.6703, 0.8352, 0.0002], ["Si", 0.5024, 0.0003, 0.9994], ["Si", 0.6636, 0.3275, 0.9984], ["Si", 0.8325, 0.6664, 0.0009], ["Si", 0.8403, 0.1689, 0.9988], ["C", 0.1691, 0.6672, 0.0133], ["C", 0.3338, 0.001, 0.0121], ["C", 0.1663, 0.1694, 0.013], ["C", 0.3372, 0.5015, 0.0138], ["C", 0.4998, 0.8329, 0.0125], ["C", 0.5001, 0.3326, 0.0122], ["C", 0.6699, 0.6691, 0.0141], ["C", 0.8359, 0.0015, 0.0131], ["C", 0.6698, 0.1659, 0.0125], ["C", 0.8299, 0.4965, 0.0128], ["C", 0.001, 0.8324, 0.0139], ["C", 0.0029, 0.3357, 0.0133], ["Si", 0.1675, 0.6669, 0.0532], ["Si", 0.3332, 0.0, 0.0527], ["Si", 0.1666, 0.1676, 0.0531], ["Si", 0.334, 0.5003, 0.0533], ["Si", 0.4996, 0.833, 0.0528], ["Si", 0.5, 0.3331, 0.0527], ["Si", 0.6674, 0.6672, 0.0534], ["Si", 0.8336, 0.0002, 0.053], ["Si", 0.6675, 0.1666, 0.0526], ["Si", 0.8318, 0.4985, 0.053], ["Si", 0.9999, 0.833, 0.0534], ["Si", 0.0004, 0.3335, 0.0531], ["C", 0.1667, 0.5, 0.0664], ["C", 0.3333, 0.8333, 0.0664], ["C", 0.1667, 1.0, 0.0664], ["C", 0.3333, 0.3333, 0.0664], ["C", 0.5, 0.6667, 0.0664], ["C", 0.5, 0.1667, 0.0664], ["C", 0.6667, 0.5, 0.0664], ["C", 0.8333, 0.8333, 0.0664], ["C", 0.6667, 1.0, 0.0664], ["C", 0.8333, 0.3333, 0.0664], ["C", 0.0, 0.6667, 0.0664], ["C", 0.0, 0.1667, 0.0664], ["Si", 0.1667, 0.5, 0.1064], ["Si", 0.3333, 0.8333, 0.1064], ["Si", 0.1667, 1.0, 0.1064], ["Si", 0.3333, 0.3333, 0.1064], ["Si", 0.5, 0.6667, 0.1064], ["Si", 0.5, 0.1667, 0.1064], ["Si", 0.6667, 0.5, 0.1064], ["Si", 0.8333, 0.8333, 0.1064], ["Si", 0.6667, 1.0, 0.1064], ["Si", 0.8333, 0.3333, 0.1064], ["Si", 0.0, 0.6667, 0.1064], ["Si", 0.0, 0.1667, 0.1064], ["C", 0.1667, 0.6667, 0.1197], ["C", 0.3333, 0.0, 0.1197], ["C", 0.1667, 0.1667, 0.1197], ["C", 0.3333, 0.5, 0.1197], ["C", 0.5, 0.8333, 0.1197], ["C", 0.5, 0.3333, 0.1197], ["C", 0.6667, 0.6667, 0.1197], ["C", 0.8333, 0.0, 0.1197], ["C", 0.6667, 0.1667, 0.1197], ["C", 0.8333, 0.5, 0.1197], ["C", 0.0, 0.8333, 0.1197], ["C", 0.0, 0.3333, 0.1197], ["Si", 0.1667, 0.6667, 0.1596], ["Si", 0.3333, 0.0, 0.1596], ["Si", 0.1667, 0.1667, 0.1596], ["Si", 0.3333, 0.5, 0.1596], ["Si", 0.5, 0.8333, 0.1596], ["Si", 0.5, 0.3333, 0.1596], ["Si", 0.6667, 0.6667, 0.1596], ["Si", 0.8333, 0.0, 0.1596], ["Si", 0.6667, 0.1667, 0.1596], ["Si", 0.8333, 0.5, 0.1596], ["Si", 0.0, 0.8333, 0.1596], ["Si", 0.0, 0.3333, 0.1596], ["C", 1.0, 0.5, 0.1728], ["C", 0.1667, 0.8333, 0.1728], ["C", 0.0, 0.0, 0.1728], ["C", 0.1667, 0.3333, 0.1728], ["C", 0.3333, 0.6667, 0.1728], ["C", 0.3333, 0.1667, 0.1728], ["C", 0.5, 0.5, 0.1728], ["C", 0.6667, 0.8333, 0.1728], ["C", 0.5, 1.0, 0.1728], ["C", 0.6667, 0.3333, 0.1728], ["C", 0.8333, 0.6667, 0.1728], ["C", 0.8333, 0.1667, 0.1728], ["Si", 1.0, 0.5, 0.2128], ["Si", 0.1667, 0.8333, 0.2128], ["Si", 0.0, 0.0, 0.2128], ["Si", 0.1667, 0.3333, 0.2128], ["Si", 0.3333, 0.6667, 0.2128], ["Si", 0.3333, 0.1667, 0.2128], ["Si", 0.5, 0.5, 0.2128], ["Si", 0.6667, 0.8333, 0.2128], ["Si", 0.5, 1.0, 0.2128], ["Si", 0.6667, 0.3333, 0.2128], ["Si", 0.8333, 0.6667, 0.2128], ["Si", 0.8333, 0.1667, 0.2128], ["C", 0.1667, 0.6667, 0.2261], ["C", 0.3333, 0.0, 0.2261], ["C", 0.1667, 0.1667, 0.2261], ["C", 0.3333, 0.5, 0.2261], ["C", 0.5, 0.8333, 0.2261], ["C", 0.5, 0.3333, 0.2261], ["C", 0.6667, 0.6667, 0.2261], ["C", 0.8333, 0.0, 0.2261], ["C", 0.6667, 0.1667, 0.2261], ["C", 0.8333, 0.5, 0.2261], ["C", 0.0, 0.8333, 0.2261], ["C", 0.0, 0.3333, 0.2261], ["H", 0.1667, 0.6667, 0.2487], ["H", 0.3333, 0.0, 0.2487], ["H", 0.1667, 0.1667, 0.2487], ["H", 0.3333, 0.5, 0.2487], ["H", 0.5, 0.8333, 0.2487], ["H", 0.5, 0.3333, 0.2487], ["H", 0.6667, 0.6667, 0.2487], ["H", 0.8333, 0.0, 0.2487], ["H", 0.6667, 0.1667, 0.2487], ["H", 0.8333, 0.5, 0.2487], ["H", 0.0, 0.8333, 0.2487], ["H", 0.0, 0.3333, 0.2487], ["O", 0.4234, 0.4511, 0.7], ["O", 0.9857, 0.4802, 0.6137], ["Ge", 0.5978, 0.7144, 0.8297], ["O", 0.5853, 0.8039, 0.912], ["O", 0.9914, 0.5549, 0.7658], ["Ge", 0.1673, 0.1539, 0.6367], ["Ge", 0.9573, 0.2607, 0.7018], ["O", 0.711, 0.3198, 0.771], ["O", 0.9161, 0.6146, 0.7152], ["O", 0.5794, 0.0703, 0.7448], ["Ge", 0.993, 0.6614, 0.9522], ["O", 0.139, 0.3427, 0.7162], ["O", 0.9796, 0.635, 0.9162], ["O", 0.1918, 0.8036, 0.8795], ["Ge", 0.0234, 0.8306, 0.6349], ["Ge", 0.2341, 0.4972, 0.9391], ["Ga", 0.6392, 0.2115, 0.713], ["Ga", 0.8486, 0.6752, 0.6865], ["O", 0.859, 0.1776, 0.965], ["O", 0.3112, 0.1804, 0.6131], ["O", 0.1183, 0.2863, 0.6147], ["O", 0.3385, 0.651, 0.9642], ["O", 0.0904, 0.025, 0.8202], ["O", 0.3178, 0.1671, 0.9645], ["O", 0.0318, 0.3415, 0.67], ["O", 0.2722, 0.5484, 0.807], ["Ga", 0.9181, 0.2222, 0.9287], ["O", 0.9784, 0.2788, 0.7678], ["Ge", 0.1041, 0.6083, 0.8964], ["O", 0.7944, 0.3308, 0.655], ["O", 0.027, 0.1059, 0.6627], ["O", 0.2818, 0.8151, 0.8209], ["Ge", 0.6541, 0.6835, 0.6357], ["O", 0.6091, 0.3602, 0.711], ["Ge", 0.2567, 0.4105, 0.684], ["O", 0.4757, 0.227, 0.6593], ["O", 0.1498, 0.0024, 0.9128], ["O", 0.511, 0.0396, 0.6157], ["O", 0.3129, 0.6537, 0.6144], ["O", 0.7792, 0.84, 0.8268], ["O", 0.0933, 0.0736, 0.7476], ["Ga", 0.6173, 0.2013, 0.6378], ["O", 0.0047, 0.5143, 0.9666], ["Ge", 0.5462, 0.1534, 0.7756], ["Ga", 0.4346, 0.6591, 0.8919], ["Ga", 0.4515, 0.9858, 0.8388], ["O", 0.3784, 0.8535, 0.6635], ["O", 0.2557, 0.5688, 0.675], ["O", 0.9713, 0.6699, 0.6574], ["O", 0.375, 0.1305, 0.7676], ["O", 0.3098, 0.3737, 0.7674], ["Ge", 0.8694, 0.9685, 0.6774], ["O", 0.7091, 0.156, 0.9196], ["O", 0.3103, 0.0742, 0.7089], ["Ge", 0.5715, 0.1521, 0.9418], ["Ge", 0.8872, 0.37, 0.7592], ["O", 0.1618, 0.1981, 0.8694], ["O", 0.8457, 0.3136, 0.7211], ["O", 0.0102, 0.9932, 0.9663], ["O", 0.8666, 0.0832, 0.8957], ["Ga", 0.1323, 0.2665, 0.7534], ["O", 0.276, 0.661, 0.9107], ["O", 0.8645, 0.8448, 0.7048], ["O", 0.7366, 0.9982, 0.6637], ["O", 0.8371, 0.6643, 0.6125], ["Ga", 0.5412, 0.6796, 0.9466], ["Ge", 0.2349, 0.1522, 0.8411], ["Ga", 0.8811, 0.9161, 0.7428], ["Ge", 0.2369, 0.0274, 0.7423], ["O", 0.5508, 0.0969, 0.809], ["O", 0.1651, 0.8419, 0.7477], ["O", 0.0222, 0.9854, 0.6132], ["O", 0.5567, 0.0804, 0.6852], ["O", 0.8827, 0.0805, 0.7108], ["O", 0.1807, 0.3561, 0.9652], ["O", 0.6712, 0.544, 0.6643], ["Ge", 0.5742, 0.8929, 0.7468], ["O", 0.0636, 0.5407, 0.8622], ["O", 0.5029, 0.0026, 0.9647], ["O", 0.8428, 0.6646, 0.9658], ["O", 0.8406, 0.8107, 0.6538], ["O", 0.9667, 0.7215, 0.8292], ["O", 0.3366, 0.0717, 0.8549], ["Ge", 0.3636, 0.4474, 0.8004], ["O", 0.6754, 0.3586, 0.6119], ["O", 0.0635, 0.4202, 0.9189], ["O", 0.5144, 0.9608, 0.8727], ["O", 0.9537, 0.9001, 0.8733], ["Ga", 0.3497, 0.0253, 0.6737], ["O", 0.5274, 0.5296, 0.6149], ["Ge", 0.3586, 0.6916, 0.6492], ["O", 0.1504, 0.8177, 0.965], ["Ga", 0.8416, 0.5037, 0.6345], ["O", 0.2857, 0.3095, 0.6583], ["O", 0.5309, 0.7117, 0.658], ["O", 0.8176, 0.1655, 0.6128], ["Ga", 0.661, 0.9905, 0.8973], ["O", 0.5467, 0.5825, 0.803], ["O", 0.3473, 0.3123, 0.8237], ["Ga", 0.304, 0.99, 0.8932], ["Ge", 0.5194, 0.3808, 0.6819], ["O", 0.3943, 0.5212, 0.9209], ["O", 0.4112, 0.7935, 0.7662], ["O", 0.6498, 0.3085, 0.9633], ["Ga", 0.9538, 0.307, 0.6344], ["O", 0.1405, 0.8055, 0.6122], ["O", 0.6727, 0.8351, 0.9661], ["O", 0.4404, 0.1192, 0.9166], ["O", 0.7358, 0.9266, 0.7614], ["Ga", 0.5637, 0.9094, 0.6808], ["Ge", 0.9476, 0.8688, 0.8368], ["Ge", 0.9817, 0.6967, 0.7476], ["O", 0.6848, 0.8263, 0.6124], ["Ga", 0.116, 0.7132, 0.8442], ["O", 0.1746, 0.9823, 0.6545], ["Ge", 0.1589, 0.096, 0.9449], ["Ge", 0.0287, 0.0662, 0.8918], ["O", 0.5209, 0.5215, 0.9663], ["Ge", 0.3655, 0.7351, 0.8007], ["O", 0.5015, 0.6243, 0.8599], ["O", 0.0838, 0.1827, 0.924], ["O", 0.5412, 0.8179, 0.714], ["O", 0.8859, 0.7711, 0.7626], ["O", 0.528, 0.828, 0.8199]]}, "definitions": "The barrier for holes is the channel's valence edge less the insulator's, and that for electrons is the insulator's conduction edge less the channel's. By our own rule, the glass's valence edge passes over one filled level for every 20 anions, which in oxides usually puts it 0.2 to 0.7 eV under the highest, and with nitrogen can put it further. Its conduction edge passes over up to as many empty levels that are spread over fewer than ten atoms.", "run_times": ["r²SCAN and HSE06 on the channel's crystal (8 atoms): 8 s on 16 vCPUs (Intel Xeon).", "melt, quench and vibrations of the glass with PET-MAD, 6 runs (112 atoms): 1,883 to 3,172 s each on 4 vCPUs (AMD EPYC).", "r²SCAN relaxation of the glass in the DFT code, 6 runs (112 atoms): 170 to 503 s each on 16 vCPUs (AMD EPYC, Intel Xeon).", "levels of the glass in the DFT code, once with HSE06 and twice with dielectric-dependent PBE0, 6 runs (112 atoms): 434 to 572 s each on 16 vCPUs (AMD EPYC).", "melt and quench of the insulator on the channel with PET-MAD, 10 runs (292 atoms): 1,064 to 2,584 s each on 16 vCPUs (AMD EPYC).", "r²SCAN relaxation of the stack in the DFT code, 10 runs (388 atoms): 235 to 606 s each on 16 vCPUs (AMD EPYC, Intel Xeon)."]}